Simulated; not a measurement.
{"formula": "BaGa2GeS6", "space_group": "C2/c", "property": "orbital make-up of the electronic states", "method": {"name": "r²SCAN+rVV10, with Löwdin's projections of the states", "program": "our DFT code", "known_error": "In our tests on 61 crystals, our DFT code and VASP agreed within 0.05 eV on a centre and 1 point on a share nine times in ten, but another choice of orbitals often changes a share by 10 to 60% of itself, and typically moves a centre by 0.1 eV, or by 0.3 for an early metal's d and 0.7 for a metal's p."}, "notes": ["Our DFT code projects the states on free atoms' orbitals, made orthogonal by Löwdin's method, and our own script averages over energy, so counts and shares are approximate.", "A shell's centre is the mean energy of the middle 80% of its filled states, over all its element's atoms, and its marks are the means around their 10% and 90% points. Its count includes its share of the bonds, so a formally empty shell has one too.", "Energies are from the valence-band top, and states are counted down to −17 eV. A shell may have gaps between its marks, so its centre is a mean and needn't be a level. Weight in a distant band can pull a mark far out, and the centre too.", "The shares of the highest filled and the lowest empty state are means over any states that are degenerate with them. Those within 0.3 eV can differ, since a flatter band nearby can outweigh that state.", "The rest of the states lies in shells that aren't named, such as most elements' outer s, or in no orbital, as between the atoms. Most metals' empty p shells aren't projected on, so their neighbours' counts and shares take in part of that weight.", "The empty d shell of Ba is projected on for the shares, and not for the counts.", "The d shell of Ba is wide enough to take in part of the neighbours' states, so its weight in the filled states can be too high.", "These states are calculated without spin–orbit coupling, which would split Ba 5p.", "The remaining notes are on the crystal's structure and ground state.", "The gap in r²SCAN+rVV10 is typically 20 to 30% too narrow, by our tests."], "values": {"filled_shells": {"Ba 5p": {"electrons_per_atom": 6.0, "centre_eV": -12.01, "lower_mark_eV": -12.8, "upper_mark_eV": -11.5}, "Ga 4s": {"electrons_per_atom": 0.9, "centre_eV": -7.7, "lower_mark_eV": -13.3, "upper_mark_eV": -4.0}, "Ga 4p": {"electrons_per_atom": 1.7, "centre_eV": null, "lower_mark_eV": null, "upper_mark_eV": -1.8}, "Ge 4s": {"electrons_per_atom": 1.2, "centre_eV": -9.95, "lower_mark_eV": -14.2, "upper_mark_eV": -6.0}, "Ge 4p": {"electrons_per_atom": 2.2, "centre_eV": null, "lower_mark_eV": null, "upper_mark_eV": -2.4}, "S 3p": {"electrons_per_atom": 4.7, "centre_eV": -2.13, "lower_mark_eV": -5.3, "upper_mark_eV": -0.6}}, "shares_within_0.3_eV_of_the_valence_band_top_percent": {"S 3p": 94, "Ba 5d": 2, "Ge 4p": 1, "the rest": 3}, "shares_within_0.3_eV_of_the_conduction_band_bottom_percent": {"S 3p": 36, "Ge 4s": 27, "Ba 5d": 8, "Ga 4p": 7, "Ga 4s": 6, "Ge 4p": 1, "the rest": 15}, "shares_of_the_highest_filled_state_percent": {"S 3p": 96, "Ba 5d": 2, "Ge 4p": 1, "the rest": 1}, "shares_of_the_lowest_empty_state_percent": {"S 3p": 32, "Ge 4s": 28, "Ba 5d": 12, "Ga 4p": 9, "Ga 4s": 6, "Ge 4p": 1, "the rest": 13}}, "structure": {"cell": {"a": 11.71, "b": 13.627, "c": 6.941, "beta": 112.88}, "sites": [["Ba", "4e", 0, 0.1583, 0.25], ["Ga", "8f", 0.2493, 0.0791, 0.8603], ["Ge", "4e", 0, 0.7017, 0.25], ["S", "8f", 0.0498, 0.3813, 0.0462], ["S", "8f", 0.1618, 0.2274, 0.7145], ["S", "8f", 0.1643, 0.0244, 0.0784]], "relaxed_in": "r²SCAN+rVV10", "starting_structure": "a calculated one from the Alexandria database"}, "ground_state": {"method": "r²SCAN+rVV10", "program": "our DFT code", "energy_above_hull_meV_per_atom": 94, "magnetic_order": "none"}, "notes_on_the_results": {"notes": ["Part of Ga 4p lies far down, among the s bands, which pull its lower mark down to −12.9 eV, and can pull its centre too, which comes out at −6.06 eV, so neither is given as a value.", "Part of Ge 4p lies far down, among the s bands, which pull its lower mark down to −12.8 eV, and can pull its centre too, which comes out at −6.08 eV, so neither is given as a value.", "The highest energy at which Ba 5p holds most of the states is −11.76 eV, with no empty range between that and the next filled states.", "The remaining notes are on the crystal's structure and ground state.", "The crystal lies 94 meV per atom above another structure of this formula, one from the Materials Project in space group P1."]}, "run_times": {"this_property": ["Our DFT code, r²SCAN+rVV10 single point with density of states, 2 runs (20 atoms, 36 k-points, 441-point k-mesh for the density of states): 59 to 64 s each on 16 vCPUs (AMD EPYC).", "Of these, the runs added for the analysis of the shells (methods run: r²SCAN+rVV10) used 16 vCPU-minutes.", "Of these, the runs added for the analysis of the band edges (methods run: r²SCAN+rVV10) used 17 vCPU-minutes.", "A calculation may also rest on runs that weren't added for it."]}}